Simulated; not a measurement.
{"formula": "Mn2Co2IrPtGa2", "space_group": "P-4m2", "property": "Mössbauer parameters", "of": {"nucleus": "193Ir"}, "method": {"name": "r²SCAN", "program": "dft", "known_error": "These runs use the DFT code's usual PAW data, as the ground state did."}, "notes": ["The hyperfine field rests on the calculated magnetic order, leaves out its orbital and dipolar parts, which can be as large, and isn't given as a value. It has hardly been tested at this nucleus, and may be several times off.", "Spin–orbit coupling is left out, which can move the gradients at and beside Ir and Pt. In our tests it moved some heavy elements' by next to nothing, and Bi's in Bi₂Se₃ by over half.", "The gradients are those of the magnetic state, whose order, uneven filling of the orbitals or slight distortion can give a site a gradient or an asymmetry that the structure's symmetry forbids.", "The remaining notes are on the crystal's structure and ground state.", "r²SCAN can give a metal moments that are too large, or that the real one lacks, and can choose the wrong order."], "values": {"sites": {"Ir": {"isomer_shift_mm_per_s": 0.13, "quadrupole_splitting_mm_per_s": -0.13, "Vzz_1e21_V_per_m2": -0.81, "asymmetry": 0, "Vzz_axis": "along c", "contact_hyperfine_field_T": null}}}, "structure": {"cell": {"a": 4.207, "c": 5.925}, "sites": [["Mn", "2g", 0, 0.5, 0.2464], ["Co", "1a", 0, 0, 0], ["Co", "1c", 0.5, 0.5, 0.5], ["Ir", "1b", 0.5, 0.5, 0], ["Pt", "1d", 0, 0, 0.5], ["Ga", "2g", 0, 0.5, 0.7534]], "relaxed_in": "r²SCAN", "starting_structure": "a calculated one from the Open Quantum Materials Database"}, "ground_state": {"method": "r²SCAN", "program": "dft", "energy_above_hull_meV_per_atom": 0, "magnetic_order": "ferromagnetic"}, "notes_on_the_results": {"notes": ["The parameters are for atoms at rest. Velocities are for the γ ray of 73 keV. The splitting has the sign of eQVzz, for the ground level's tabulated quadrupole moment Q of +751 mb (Stone, IAEA, INDC(NDS)-0833, 2021).", "At Ir the calculation gives a contact hyperfine field of −125.8 T, counted as positive along the crystal's net spin moment.", "By Löwdin's projections in the DFT code, Ir's d orbitals hold 8.16 electrons, and dxy + dx²−y² − (dxz + dyz)/2 − dz² is +0.01, with z along the axis of Vzz. These counts move charge from anions to cations, so they compare only between sites with like neighbours, and to about 0.03 electron. A positive imbalance makes Vzz more positive, but uneven p orbitals, which aren't counted, often outweigh it.", "The isomer shift is against Ir metal, from the density at the nucleus by a straight line that is fitted to the measured shifts of 7 sites. So few sites make the known error itself unsure, and five of them are complex ions, which we calculated in salts of our own choice."]}, "run_times": {"this_property": ["r²SCAN single point with electric field gradients (8 atoms, 3,872 k-points, spin-polarised): 55 s on 16 vCPUs (Intel Xeon).", "r²SCAN single point with electric field gradients on a coarser k-mesh as a check (8 atoms, 1,694 k-points, spin-polarised): 5.8 min on 4 vCPUs (Intel Xeon).", "r²SCAN single point (8 atoms, 810 k-points, spin-polarised): 2.4 min on 4 vCPUs (AMD EPYC).", "Together these used 48 vCPU-minutes."]}}